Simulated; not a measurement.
{"material": "amorphous Sn₅₁Ga₃₅W₁₄ oxide", "family": "amorphous oxide semiconductors", "design": {"base": "Sn", "second": "Ga", "second_percent": 35, "third": "W", "third_percent": 14, "fourth": null, "fourth_percent": 0}, "nominal_atomic_percent": {"Ga": 11.8, "O": 66.27, "Sn": 17.2, "W": 4.72}, "method": "The learned potential PET-MAD-S 1.6 cooled 6 melts of about 101 atoms (starting temperature 3300 to 3900 K) at 73 to 87 K/ps, with its pressure corrected to DFT's, to 45% of their starting temperature, and then to 300 K in a few ps. r²SCAN+rVV10 then relaxed each glass's atoms and volume at 0 K. Springs kept the hot anions from pairing. So fast a quench leaves more disorder than a real glass has, and the composition may really crystallise or unmix. VASP then calculated the cells in r²SCAN+rVV10 at one k-point, without spin. A cell counts as relaxed if no force is over 0.15 eV/Å. A learned potential proposes how the ions follow a strain or a field, and directions in which it slides are pinned. That can leave one cell's modulus a fifth too high. The moduli are Voigt's averages, an upper bound. Neighbours are counted within 1.32 times the cation's usual distance to its three nearest anions, and their means are over the cations. The mean bond length averages each kind of bond's median. The formation energy is from the elements' crystals and molecules, whose runs had their own cutoff and k-meshes, with no correction. The electrons' responses are plain r²SCAN's. ε∞ is from our DFT code, by perturbation theory on a 3×3×3 mesh, with the cells as VASP had relaxed them. The ions' part of κ is VASP's, with Born charges from a finite field at one k-point. The spectrum is VASP's, of independent electrons on a 3×3×3 mesh, with the empty bands raised by HSE06's shift. Tauc's line is fitted where α is 30,000 to 200,000 per cm, and no gap is given where it ends well below the cells' lowest transitions. The index is at 633 nm, from our DFT code's ε∞, with that spectrum's dispersion.", "check_against_measurements": {"summary": "Against measurements on dense films and bulk glasses of oxides and oxynitrides, this method's mean error, and its root-mean-square error in a change, were: density 1% low and 5% (45 cases); Young's modulus 18% low and 21% (29 cases); index 1% high and 3% (34 cases); dielectric constant κ 3% low and 37% (76 cases); Tauc gap 13% low and 23% (31 cases, and 1 with no value). Over amorphous materials of all sorts, they were 1% high and 2% for 50 bond lengths, and 1% high and 13% for 53 coordination numbers. No formation energy or thermal conductivity was compared. Those cases had ε∞ from VASP's finite field at one k-point, so the index and κ with our DFT code's ε∞ haven't been compared with measurements.", "properties": {"density": {"bar": "met", "least_change_taken_as_resolved": "12%"}, "Young's modulus": {"bar": "missed, with an error in a change of 21% (23% among films), against a bar of 11% and 64% for predicting no change", "least_change_taken_as_resolved": "26%"}, "refractive index": {"bar": "missed, with an error in a change of 4.1% among films, against a bar of 3.5% and 19% for predicting no change", "least_change_taken_as_resolved": "7%"}, "dielectric constant κ": {"bar": "missed, with an error in a change of 37% (45% among films), against a bar of 15% and 90% for predicting no change", "least_change_taken_as_resolved": "57%"}, "mean bond length": {"bar": "missed, with an error in a change of 2.7% among films, against a bar of 2% and 22% for predicting no change", "least_change_taken_as_resolved": "4%"}, "mean coordination number": {"bar": "missed, with an error in a change of 13% (15% among films), against a bar of 10% and 69% for predicting no change", "least_change_taken_as_resolved": "17%"}}}, "density_g_per_cm3": {"mean": 6.307, "standard_error": 0.09, "cells": 6}, "youngs_modulus_gpa": {"mean": 103.087, "standard_error": 3.044, "cells": 6}, "refractive_index": {"mean": 2.044, "standard_error": 0.022, "cells": 4}, "static_dielectric_constant": {"mean": 13.54, "standard_error": 0.871, "cells": 4}, "tauc_gap_ev": {"mean": 3.355, "standard_error": 0.081, "cells": 4}, "mean_coordination": {"mean": 5.405, "standard_error": 0.073, "cells": 6}, "mean_bond_length_angstrom": {"mean": 1.985, "standard_error": 0.003, "cells": 6}, "formation_energy_ev_per_atom": {"mean": -1.89, "standard_error": 0.004, "cells": 6}, "reuss_lower_bound_on_youngs_modulus_gpa": 91.615, "neighbours": {"Ga": {"O": {"number": 4.806, "median_distance_angstrom": 1.911}}, "O": {"Ga": {"number": 0.859, "median_distance_angstrom": 1.911}, "Sn": {"number": 1.514, "median_distance_angstrom": 2.065}, "W": {"number": 0.377, "median_distance_angstrom": 1.832}}, "Sn": {"O": {"number": 5.865, "median_distance_angstrom": 2.065}}, "W": {"O": {"number": 5.241, "median_distance_angstrom": 1.832}}}, "spectrum": {"note": "Near and below the gap it includes the defect states that so fast a quench leaves.", "photon_energy_ev": [2.4, 2.9, 3.4, 3.9, 4.4, 4.9, 5.4, 5.9, 6.4], "epsilon_2": [0.0, 0.016, 0.05, 0.277, 0.68, 1.198, 1.856, 2.654, 2.971]}, "notes_on_the_results": {"remarks": ["HSE06's highest filled and lowest empty levels at Γ, which may be a defect's, lie 3.15, 2.53, 2.96, 3.10 eV apart in the cells. It puts the six levels on each side of the gap 1.13 eV further apart, on average, than r²SCAN does.", "Tauc's line is fitted to the cells' mean r²SCAN spectrum of independent electrons, raised by that much, where α is 30,000 to 200,000 cm⁻¹. α first reaches 10,000 cm⁻¹ at 3.65 eV and 100,000 cm⁻¹ at 4.70 eV.", "The cells' own indices are 1.994, 2.090, 2.019, 2.072, and those cells' mean density is 6.245 g/cm³."]}, "run_times": ["r²SCAN response to a field in our DFT code, 4 runs (100 to 101 atoms): 30 to 33 s each on one H100."]}